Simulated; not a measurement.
{"material": "amorphous W₆₄Si₃₆", "nominal_atomic_percent": {"Si": 36.0, "W": 64.0}, "how_its_cells_were_made": "The learned potential PET-MAD-S 1.6 cooled 6 melts of about 100 atoms (starting temperature 2800 to 3200 K) at 31 to 35 K/ps, with its pressure corrected to DFT's, to 45% of their starting temperature, and then to 300 K in a few ps. VASP, in r²SCAN at one k-point, without spin, then relaxed each glass's atoms and volume at 0 K. So fast a quench leaves more disorder than a real glass has, and the composition may really crystallise or unmix.", "cell": "Number 2 of 6. One cell's values scatter about the glass's.", "atoms_in_the_cell": {"Si": 36, "W": 64}, "structure": {"method": "A learned potential's quench, relaxed in r²SCAN by VASP.", "cubic_cell_side_angstrom": 11.442, "positions_angstrom": {"Si": [[4.11, 8.27, 1.87], [9.56, 10.92, 9.52], [2.02, 0.9, 3.35], [7.78, 4.46, 3.09], [5.52, 1.75, 6.75], [0.57, 1.67, 6.88], [10.66, 3.68, 3.75], [8.03, 4.86, 6.39], [8.87, 11.01, 4.21], [9.57, 2.06, 0.86], [1.77, 4.02, 0.85], [6.5, 3.25, 10.33], [4.41, 3.67, 4.99], [3.59, 6.38, 3.35], [1.39, 6.85, 7.02], [4.8, 1.34, 2.13], [11.37, 8.08, 8.61], [6.79, 8.66, 8.56], [1.21, 9.95, 4.08], [4.66, 10.54, 5.9], [3.8, 10.8, 0.85], [4.4, 7.53, 8.94], [10.68, 6.91, 2.26], [9.71, 4.33, 8.29], [10.48, 0.19, 2.23], [8.84, 6.14, 11.21], [0.99, 6.43, 0.46], [9.44, 8.48, 5.41], [3.25, 5.14, 7.87], [5.42, 4.33, 2.62], [4.67, 7.13, 6.54], [2.29, 10.73, 10.39], [9.94, 9.68, 0.51], [0.13, 5.03, 5.45], [2.98, 8.23, 11.13], [10.27, 11.39, 6.86]], "W": [[4.92, 5.26, 9.84], [5.59, 0.76, 11.12], [2.27, 11.31, 6.15], [8.82, 6.57, 3.98], [7.12, 10.02, 6.12], [0.61, 8.92, 10.86], [6.16, 7.48, 10.91], [6.07, 6.86, 2.37], [6.0, 9.75, 1.65], [10.95, 5.8, 9.95], [11.11, 0.61, 4.67], [1.45, 2.82, 4.9], [8.25, 1.01, 6.14], [0.4, 2.28, 2.04], [7.31, 7.29, 6.41], [1.22, 10.62, 1.51], [7.55, 2.8, 8.01], [8.93, 1.97, 3.38], [11.19, 0.45, 11.13], [6.05, 5.68, 4.76], [2.72, 5.38, 5.43], [2.08, 6.51, 9.54], [6.73, 5.11, 0.56], [4.8, 9.71, 10.15], [3.05, 2.71, 7.02], [9.9, 3.15, 6.05], [8.11, 1.2, 10.45], [4.12, 1.33, 4.59], [3.57, 5.92, 0.74], [10.38, 9.29, 3.12], [4.62, 2.44, 9.08], [10.24, 1.85, 8.63], [5.25, 8.49, 4.42], [1.68, 8.0, 2.29], [7.55, 5.77, 9.0], [8.37, 7.9, 1.41], [9.74, 4.65, 1.59], [8.14, 11.18, 1.57], [3.59, 10.35, 3.33], [7.06, 2.5, 1.46], [0.18, 9.32, 6.32], [1.04, 5.2, 2.93], [1.65, 1.54, 9.18], [9.16, 8.12, 9.91], [2.5, 1.54, 0.31], [6.46, 11.37, 8.37], [4.46, 3.33, 0.46], [6.39, 0.19, 3.89], [2.78, 8.43, 5.41], [9.16, 9.34, 7.68], [0.31, 7.32, 4.6], [5.56, 4.6, 7.16], [7.5, 10.02, 10.7], [3.11, 3.42, 2.82], [0.45, 10.74, 8.62], [2.47, 8.97, 8.18], [6.83, 2.91, 4.87], [0.8, 4.18, 7.78], [8.86, 3.75, 10.54], [7.67, 8.92, 3.68], [10.1, 6.5, 7.02], [2.45, 3.92, 9.97], [11.42, 3.18, 10.72], [3.78, 0.02, 8.34]]}}, "density": {"method": "The volume that VASP's r²SCAN gave after the learned potential's quench.", "known_error": "Against 31 measured amorphous metals it was 3% high on average, and its root-mean-square error in a change was 9%.", "g_per_cm3": 14.2}, "resistivity": {"method": "Calculated by the Kubo–Greenwood formula, in r²SCAN without spin, by our plane-wave PAW DFT code, at 500 eV on a shifted 3×3×3 mesh. The formula's delta function is broadened to a half-width of 0.1 eV at 1/e of its height. The conductivity is averaged over the axes. The structure is VASP's relaxed one, with no thermal motion, so the temperature enters only by the Fermi function. Spin–orbit coupling, localisation beyond the cell, and a real sample's impurities, voids and surfaces are left out.", "known_error": "It narrowly missed our bar on 93 measured amorphous metals with under 40% of Mn, Fe and Co. It was about 10% low on average, and the root-mean-square error of the logarithm was 26% (32% among films), against 53% for one constant. By a split made afterwards, the 71 that are based on transition metals give 21% against 28%, with 83% of clearly different pairs in the right order, where our bar is 85%. All ten that measure over 300 µΩ cm came out at 0.4 to 0.7 of that. Only one of the 93 held nitrogen, and none was a boride or phosphide of an early transition metal.", "cautions": ["Some of these results are doubtful; see the notes after them."], "at_300_k_microohm_cm": 203.0, "at_other_broadenings_microohm_cm": {"0.05 eV": 214.0, "0.2 eV": 182.0, "0.4 eV": 164.0}, "notes_on_the_results": {"cautions": ["In this cell, the program found no broadening at which the conductivity is level at 300 K.", "The ten checked alloys that were calculated at over 200 µΩ cm came out at 0.5 to 1.4 of their measured values, and mostly too low."]}}, "density_of_states": {"method": "Our sums over the same levels, in r²SCAN without spin, by our plane-wave PAW DFT code, each broadened by exp(−x²/s²) with s = 0.15 eV, and counting both spins.", "known_error": "It wasn't checked against measurements. A measured Sommerfeld coefficient is larger than the bare one, by the electrons' coupling to vibrations and spins.", "at_the_fermi_level_per_ev_and_atom": 0.5}, "run_times": ["r²SCAN ground state and Kubo–Greenwood sums in our DFT code (100 atoms): 167 s on 16 vCPUs (AMD EPYC)."]}